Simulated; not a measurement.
{"property": "core-level binding energies and their shifts (XPS)", "surface": "bare Ti(0001)", "species": "What this step leaves on the surface.", "step": "Dissociative adsorption, on bare Ti(0001): NH₃ dissociates at a bond to H", "equation": "NH₃ → NH₂* + H*", "notation": "A star marks what is bound to the surface.", "molecules": ["NH₃, ammonia"], "structure_from": "r²SCAN+rVV10 in our DFT code relaxed it, after a search with a learned potential. In that functional the step's energy is -2.94 eV, where a negative one is downhill. That doesn't show that the step occurs, and the product may have lower forms.", "series": ["Core levels after a step on several surfaces: NH₃ dissociates at a bond to H, changing the surface", "Core levels after a step on bare Ti(0001): HY dissociates at a bond to H, changing the molecule HY"], "slab": "The slab was cut from the bulk crystal, with 4 atomic layers. The lowest 2 are held at the bulk's places. Here its cell has 64 Ti, N and 3 H in all, on 1.19 nm², which makes 0.84 of the added species per nm². This slab's lowest state is magnetic in r²SCAN+rVV10, and more weakly so in RPBE, which wasn't checked against a measurement.", "definition": "A binding energy is the energy that takes one electron out of that atom's core shell, with the other electrons relaxed and the nuclei held, as in the main line of an X-ray photoelectron spectrum (XPS). It counts from the Fermi level. For a shift from a gas, the clean face's work function is added. A shift is this line less the other, so that a positive one is a higher binding energy. Its initial-state part is the change in the depth of the shell's Kohn–Sham level without a hole, and its final-state part is the rest, which is negative where the hole is better screened. Satellites, multiplets and vibrations are left out.", "method": "Plane-wave PAW DFT in VASP 6.6.1, in r²SCAN, RPBE and PBEsol, all on that one structure, with a cutoff of 450 eV, real-space projectors, Gaussian smearing of 0.15 eV, a Γ-centred 3×3 mesh, and the Coulomb kernel cut off across the vacuum. The PAW files are Ti_sv, N_GW and H. Each energy is the difference of two self-consistent total energies, with and without the hole (ΔSCF). The hole is spherical and has no spin, and the rest of the core is frozen. The runs have no spin. The electron goes to the Fermi level. Our own classical correction, for a charge and its mirror image with the calculated dipole, takes out the repulsion of the hole's periodic images. Charges are Bader's, from critic2, and count the hole's own. They're only a rough guide to a shift, since a hole makes its atom's basin swell, and the border between two atoms of one element moves easily. So a species' gain of Bader electrons overstates what the hole draws from the slab, most of all where its atom is bonded to the surface. A bond here is a distance within about 0.4 Å of the sum of two covalent radii.", "scale": "The calculation gives only differences, so each functional is made to match one measured line of each element, which no shift depends on: N 1s at 405.52 eV in NH3 gas (as given by Jana and Herbert, 2023); Ti 2p3/2 at 453.8 eV from the Fermi level in titanium (as given by the X-Ray Data Booklet).", "known_errors": "Our lab check was on faces of metals, clean and with atoms or small molecules. r²SCAN missed 19 measured shifts of the substrate's own top atoms by 0.07 eV on average, or 20% of their mean size (RPBE by 0.06 eV and PBEsol by 0.06 eV), and by 0.1 at most, and had the right sign in 15 of the 15 of 0.2 eV or more. It missed 34 binding energies by 0.20 eV on average, or 0.05% (RPBE by 0.26 eV and PBEsol by 0.27 eV), and by 0.7 at most. In a change of those from one species or surface to another it missed by 0.29 eV, or 23% of the changes' mean size. That met our own marks. It had no case like this one, with such a species on this sort of substrate, so these values' errors may be larger. On the molecules by which we chose the PAW files, r²SCAN's shifts differed on average from those of all-electron PySCF, whose whole core relaxes, by 0.04 eV for N (1%; 8 molecules; 0.02 eV in the final-state part alone) and 0.09 eV for Ti (3%; 3 molecules; 0.10 eV in the final-state part alone). In tests on Al, Cu or Ru, a line moved by 0.02 eV on average and 0.07 at most with the holes twice as far apart, at the same coverage (6 holes, in PBEsol); by 0.01 eV on average and 0.02 at most with a finer k-mesh (6 holes, in PBEsol); by 0.04 eV on average and 0.14 at most with a cutoff of 600 eV and exact projectors (6 holes, in r²SCAN). At the top of a tall species the holes' distance moved one by 0.11 eV. No thicker slab of a metal was tested. No shift of a surface species from a free molecule was checked against measurements, and such a one also has the error of the face's vacuum level. The lines are for this coverage, and include the field of the species in the other cells. In three PBEsol tests outside metals, a quarter of the coverage moved a line by 0.14 to 0.37 eV, or 14 to 27% of the species' change to the vacuum level. A line also depends on its structure: bonds 0.02 Å shorter moved one molecule's Hf 4f by 0.22 eV.", "substrate": {"about": "Its own lines are of a hole in a supercell of 96 atoms of the bulk crystal, at the slab's calculated lattice. The scales' crystals have lattices of their own, so even a pure metal's line can differ a little from the one that sets its scale.", "binding_energy_eV": {"Ti 2p3/2": {"r²SCAN": 453.73, "RPBE": 453.73, "PBEsol": 453.73}}, "clean_face's_work_function_eV": {"r²SCAN": 4.56, "RPBE": 4.31, "PBEsol": 4.49}, "work_function_with_the_species_in_r²SCAN_eV": 4.2}, "lines": [{"line": "N 1s", "atom": "N1", "which_is": "N in NH2, bonded to 2 H, and to 3 Ti of the surface", "atoms_like_it_with_itself": 1, "bond_lengths_ang": {"H": [1.02, 1.03], "surface Ti": [2.17, 2.23, 2.24]}, "height_over_the_clean_face's_outermost_heavy_atom_ang": 1.5, "binding_energy_eV": {"r²SCAN": 398.49, "RPBE": 398.45, "PBEsol": 398.54}, "shifts": [{"from": "free NH3's N bonded to 3 H", "eV": {"r²SCAN": -2.47, "RPBE": -2.76, "PBEsol": -2.49}, "initial-state_part_in_r²SCAN_eV": 1.97, "final-state_part_in_r²SCAN_eV": -4.44}], "in_r²SCAN": {"bader_charge_without_and_with_the_hole_e": [-1.54, -1.43], "species'_gain_of_bader_electrons_with_the_hole": 0.51, "correction_for_the_hole's_images_already_included_eV": 0.0}}, {"line": "Ti 2p3/2", "atom": "Ti2", "which_is": "surface Ti bonded to H and 9 Ti, and to N of the species", "atoms_like_it_with_itself": 1, "bond_lengths_ang": {"H": [1.98], "Ti": "2.82 to 2.97", "species N": [2.17]}, "height_over_the_clean_face's_outermost_heavy_atom_ang": 0.1, "binding_energy_eV": {"r²SCAN": 453.85, "RPBE": 453.86, "PBEsol": 453.85}, "shifts": [{"from": "the substrate's own line", "eV": {"r²SCAN": 0.12, "RPBE": 0.12, "PBEsol": 0.11}, "initial-state_part_in_r²SCAN_eV": 0.27, "final-state_part_in_r²SCAN_eV": -0.15}], "in_r²SCAN": {"bader_charge_without_and_with_the_hole_e": [0.64, -0.06], "correction_for_the_hole's_images_already_included_eV": 0.0}}, {"line": "Ti 2p3/2", "atom": "Ti3", "which_is": "surface Ti bonded to H and 9 Ti", "atoms_like_it_with_itself": 2, "bond_lengths_ang": {"H": [1.97], "Ti": "2.75 to 3.00"}, "height_over_the_clean_face's_outermost_heavy_atom_ang": 0.0, "binding_energy_eV": {"r²SCAN": 453.72, "RPBE": 453.73, "PBEsol": 453.73}, "shifts": [{"from": "the substrate's own line", "eV": {"r²SCAN": -0.01, "RPBE": 0.0, "PBEsol": 0.0}, "initial-state_part_in_r²SCAN_eV": 0.14, "final-state_part_in_r²SCAN_eV": -0.15}], "in_r²SCAN": {"bader_charge_without_and_with_the_hole_e": [-0.02, -0.56], "correction_for_the_hole's_images_already_included_eV": 0.0}}, {"line": "Ti 2p3/2", "atom": "Ti4", "which_is": "surface Ti bonded to 9 Ti, and to N of the species", "atoms_like_it_with_itself": 2, "bond_lengths_ang": {"Ti": "2.78 to 3.00", "species N": [2.24]}, "height_over_the_clean_face's_outermost_heavy_atom_ang": 0.0, "binding_energy_eV": {"r²SCAN": 453.76, "RPBE": 453.77, "PBEsol": 453.76}, "shifts": [{"from": "the substrate's own line", "eV": {"r²SCAN": 0.03, "RPBE": 0.03, "PBEsol": 0.03}, "initial-state_part_in_r²SCAN_eV": 0.21, "final-state_part_in_r²SCAN_eV": -0.18}], "in_r²SCAN": {"bader_charge_without_and_with_the_hole_e": [0.05, -0.51], "correction_for_the_hole's_images_already_included_eV": 0.0}}], "agreement_of_the_functionals": {"shifts_whose_sign_they_agree_on": 2, "shifts_whose_sign_they_disagree_on": 0, "other_shifts_within_0.1_eV_of_zero_in_one_or_more": 2, "their_mean_span": "0.08 eV, or 12% of the shifts' mean size"}, "clean_face's_top_atoms'_binding_energies_in_r²SCAN_eV": ["Ti bonded to 9 Ti, 0.0 Å deep: 453.67", "Ti bonded to 12 Ti, 2.2 Å deep: 453.67"], "structure": {"about": "In Å, with z along the outward normal. The atoms with lines are numbered, and the rest of the species and the slab's nearest atoms follow.", "cell_ang": [[11.71, 0.0, 0.0], [-5.855, 10.141, 0.0], [0.0, 0.0, 20.0]], "atoms": ["N1 0.00 0.00 0.00", "Ti2 1.46 0.84 -1.37", "Ti3 2.90 -1.68 -1.51", "Ti4 -0.10 -1.69 -1.47", "H -0.51 0.61 0.65", "H 0.42 -0.69 0.63", "H 2.93 -0.06 -0.39", "Ti -1.48 0.78 -1.47", "Ti 1.39 -0.84 -3.66", "Ti 4.36 -0.85 -3.70", "Ti -1.54 -0.87 -3.70", "Ti 2.89 -3.38 -3.71", "Ti -0.04 -3.37 -3.70", "Ti 2.86 1.65 -3.67", "Ti -0.02 1.64 -3.67", "Ti 4.33 0.82 -1.46", "Ti 5.80 -1.71 -1.50", "Ti -1.50 -4.24 -1.50", "Ti -3.02 -1.73 -1.53", "Ti 2.90 3.38 -1.52", "Ti 1.42 -4.21 -1.51", "Ti 4.33 -4.24 -1.50", "Ti -0.04 3.38 -1.56"]}, "run_times": ["the ground state of a slab in VASP, in PBEsol and then RPBE and then r²SCAN (68 atoms): 3,462 s on 16 vCPUs (Intel Xeon).", "a core hole of a slab in VASP, in PBEsol and then RPBE and then r²SCAN, 4 runs (68 atoms): 4,328 to 8,038 s each on 16 vCPUs (AMD EPYC, Intel Xeon)."]}